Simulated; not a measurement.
{"property": "XPS core-level shifts at a defect", "host": "monoclinic ZrO₂", "formula": "ZrO2", "space_group": "P2_1/c", "defect": "Hg on a site of Zr", "symbol": "Hg_Zr(-2)", "charge": -2, "series": ["Core-level shifts of the host's atoms around a guest on a site of Zr in monoclinic ZrO₂"], "method": "Every value is calculated by DFT, and not measured, in the plane-wave PAW program VASP 6.6.1. The cell has 144 sites, on a lattice from r²SCAN in our DFT code, with one mean-value k-point, a cutoff of 410 eV and the PAW files Hg, O and Zr_sv. The start is the lowest state of this charge in an earlier search of many sites, shapes and spins, in r²SCAN and HSE06. Its relaxation is in the meta-GGA r²SCAN, as a closed shell. That state's bonds, charges and core levels are used to choose at most three atoms, within 5.5 Å of the defect. On that structure, r²SCAN, the screened hybrid HSE06 and the GGA PBEsol give each one's binding energy as the difference of two total energies (ΔSCF), without and with a whole core hole. Its electron leaves the cell, the valence electrons relax, and the atoms and the other core electrons are held. The hole has no spin, and there is no spin–orbit coupling. Such an energy holds a constant of the PAW file, so only its shift is given, from a reference in the same supercell. Our own code aligns each cell with the perfect one by its far atoms' core levels, and takes out the potential of a charged defect's images, as Kumagai and Oba's point charges (Phys. Rev. B 89, 195205) in the crystal's calculated static permittivity. Bader charges are from critic2, with the smooth valence density summed in the whole density's basins, so they can differ from all-electron ones. The warm-ups start from neutral atoms' density, which in a charged cell draws a harmless warning from VASP's mixer (BRMIX).", "definitions": "A positive shift is to a higher binding energy. It's that between two peaks of one sample, with one Fermi level, in the limit of few defects. A defect that moves the Fermi level also moves all the peaks together, which isn't counted. A charged defect's own potential is counted, with no screening by free carriers or by a nearby defect of the other sign. The initial-state part is from the Kohn–Sham core level in the ground state, and the screening part is the rest, which is negative where the electrons screen the hole better than at the reference. The final state is the one that an SCF with a closed shell reached, and there are no satellites, widths or intensities. Few atoms lie beside a dilute defect, so a shift doesn't show that its peak could be seen. A small v is a vacancy.", "lab_check": "This method missed its lab check, whose mark was a mean miss of 25%. On 36 shifts of a host's atom with one or two known bonds changed, r²SCAN's mean miss was 0.63 eV, or 56% of the measured shifts' mean size (59% in HSE06 and 52% in PBEsol). Of the 34 that were measured at 0.3 eV or more, it gave 33 the right sign and 1 almost no shift, but it gave the smaller shift of Si–H in silicon the wrong sign. All are lines of O, C, Si, Ge or As, so no metal's line was checked, and none was measured at a lone defect in a bulk crystal. They are of the same bond at a surface, at an interface or in a film, where its strain, screening and charge differ. Our shift was too large in 13 of the 14 where our defect was charged (mostly O–H), and too small in 15 of the 22 where it was neutral. On 6 shifts between two forms of a guest, mostly in heavily doped or implanted samples, r²SCAN's mean miss was 2.55 eV (89%), with every sign right. Most of that miss is from two shifts in SiO₂ between forms of opposite charge, which it made about 2.5 times too large.", "known_error": "In our tests in r²SCAN, a cell about twice as large moved 35 shifts at 16 charged defects by a mean 0.02 eV (1.5% of their mean size) and at most 0.08, and 12 shifts at 6 neutral ones by a mean 0.04 eV (6%) and at most 0.15, at a deep defect in silicon. A cutoff of 600 eV with harder PAW files for the light elements moved 20 shifts by a mean 0.01 eV (0.7%). Like atoms' core levels in the perfect cells differ by up to 0.04 eV, and mostly by under 0.01, so a shift of under 0.1 eV means little. Searching 47 defects again, with three times the random moves, found a state that was over 0.1 eV lower at 5 of their 154 stable charges (3%), all in oxides.", "notes": ["Hg's own line isn't given, as this defect is the reference for Hg's other forms in this crystal."], "lines": [{"line": "O 1s", "atom": "O3", "which": "the O whose bonds the defect changes most, or one of several such, which is on or near a site of its own, 2.2 Å from the nearest part of the defect", "neighbours_in_r²SCAN": "2 Zr at 1.97 to 2.08 Å and 1 Hg at 2.22 Å", "Bader_charge_in_r²SCAN_e": -1.22, "against": "the line of O on the same kind of site in the perfect crystal", "shift_eV": {"r²SCAN": -0.8, "HSE06": -0.83, "PBEsol": -0.76}, "shift_from_the_mean_line_of_all_its_sites_eV": {"r²SCAN": -1.02, "HSE06": -1.08, "PBEsol": -0.98}, "agreement_between_methods": "The three methods agree on the sign. They span 0.07 eV, or 9% of their mean size.", "parts_in_r²SCAN_eV": {"initial_state": -0.6, "screening": -0.2}, "alignment_and_images_included_in_r²SCAN_eV": -0.38, "reference_sites_in_r²SCAN": [{"share": 0.5, "neighbours": "4 Zr at 2.15 to 2.27 Å", "Bader_charge_e": -1.36, "shift_from_the_mean_eV": 0.22}, {"is_this_atom's": true, "share": 0.5, "neighbours": "3 Zr at 2.05 to 2.16 Å", "Bader_charge_e": -1.3, "shift_from_the_mean_eV": -0.22}]}, {"line": "Zr 3d", "atom": "Zr17", "which": "of the Zr at and around the defect, the one with the largest initial-state shift, which is on or near a site of its own, 3.9 Å from the nearest part of the defect", "neighbours_in_r²SCAN": "7 O at 1.96 to 2.33 Å", "Bader_charge_in_r²SCAN_e": 2.63, "against": "the line of Zr in the perfect crystal", "shift_eV": {"r²SCAN": -0.55, "HSE06": -0.56, "PBEsol": -0.54}, "agreement_between_methods": "The three methods agree on the sign. They span 0.02 eV, or 4% of their mean size.", "parts_in_r²SCAN_eV": {"initial_state": -0.53, "screening": -0.02}, "alignment_and_images_included_in_r²SCAN_eV": -0.37, "reference_sites_in_r²SCAN": [{"neighbours": "7 O at 2.05 to 2.27 Å", "Bader_charge_e": 2.66}]}], "structure_in_r²SCAN": {"shape": "One Hg lies on a 7-fold site of Zr, with 7 O at 2.21 to 2.48 Å.", "largest_force_eV_per_Å": 0.03, "triplet_above_the_closed_shell_at_this_structure_and_k_point_eV": 3.82, "nearest_and_most_shifted_atoms": {"columns": "atom, x, y and z (Å from the defect's middle), Bader charge (e), and initial-state shift (eV; O 1s and Zr 3d) from its own site in the perfect crystal, or for one of the defect's own atoms from its reference", "rows": ["Hg1 0.000 0.000 0.000 +1.15 –", "O2 -1.892 1.075 -0.402 -1.23 -0.52", "O3 -1.144 -1.783 0.677 -1.22 -0.60", "O4 0.795 1.532 1.479 -1.29 -0.45", "O5 -0.761 -0.748 -2.186 -1.25 -0.68", "O6 1.251 1.613 -1.332 -1.30 -0.50", "O7 1.764 -1.282 -1.163 -1.32 -0.74", "O8 1.293 -1.227 1.721 -1.32 -0.69", "Zr9 -2.440 0.368 -2.273 +2.65 -0.48", "Zr10 -0.402 -2.248 2.565 +2.65 -0.45", "Zr11 2.288 2.536 0.367 +2.66 -0.35", "Zr12 2.232 -2.647 0.353 +2.66 -0.36", "Zr13 0.472 -2.226 -2.685 +2.64 -0.50", "Zr14 2.683 0.354 -2.260 +2.66 -0.38", "Zr15 1.848 0.357 3.000 +2.65 -0.37", "O16 -2.129 1.889 2.293 -1.31 -0.27", "Zr17 -2.909 2.559 0.370 +2.63 -0.53", "O18 -4.148 1.498 -1.293 -1.36 -0.50"]}, "primitive_cell_Å": ["5.1534 0.0000 -0.0098", "0.0000 5.2249 0.0000", "-0.8617 0.0000 5.2606"], "supercell_matrix": [[-1, -2, -1], [1, -2, 1], [-2, 1, 1]], "nearest_image_Å": 12.5}, "run_times": ["r²SCAN relaxation in VASP, with core levels and a triplet's single point (144 atoms): 1,599 s on 16 vCPUs (AMD EPYC).", "r²SCAN relaxation of the perfect cell in VASP, with core levels and Bader charges (144 atoms): 405 s on 16 vCPUs (AMD EPYC).", "r²SCAN single point in VASP, and its Bader charges in critic2, 2 runs (144 atoms): 275 to 312 s each on 16 vCPUs (AMD EPYC, Intel Xeon).", "r²SCAN single points without a core hole and with each, in VASP, from a semilocal warm-up, 3 runs (144 atoms): 577 to 874 s each on 16 vCPUs (AMD EPYC, Intel Xeon).", "HSE06 single point without a core hole, in VASP, from a semilocal warm-up, 2 runs (144 atoms): 862 to 1,351 s each on 16 vCPUs (AMD EPYC).", "HSE06 single point with a core hole, in VASP, from a semilocal warm-up, 5 runs (144 atoms): 1,086 to 1,271 s each on 16 vCPUs (AMD EPYC, Intel Xeon).", "PBEsol single points without a core hole and with each, in VASP, from a semilocal warm-up, 3 runs (144 atoms): 239 to 523 s each on 16 vCPUs (AMD EPYC).", "PBEsol single point without a core hole, in VASP, from a semilocal warm-up (144 atoms): 140 s on 16 vCPUs (AMD EPYC)."]}